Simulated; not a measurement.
{"formula": "CdGeI4", "space_group": "C2/m", "property": "electric field gradients and quadrupole couplings", "method": {"name": "r²SCAN+rVV10", "program": "dft", "known_error": "In our tests on 74 crystals, 83 quadrupole couplings of various elements lay typically 10% from the measured ones, and within 25% four times in five, though small ones can be far off."}, "notes": ["The gradients are for atoms at rest. Vzz is the tensor's principal value of largest size. A coupling is the size of eQVzz/h, for the isotope's tabulated quadrupole moment Q (Stone, IAEA, INDC(NDS)-0833, 2021). A site's number counts its element's sites in the structure's order.", "Spin–orbit coupling is left out, which can move the gradients at and beside I. In our tests it moved some heavy elements' by next to nothing, and Bi's in Bi₂Se₃ by over half.", "The remaining notes are on the crystal's structure and ground state.", "The gap of a halide in r²SCAN+rVV10 is typically 25 to 35% too narrow, by our tests."], "values": {"sites": {"Cd": {"Vzz_1e21_V_per_m2": 0.26, "asymmetry": 0.22}, "Ge": {"Vzz_1e21_V_per_m2": 0.42, "asymmetry": 0.21, "isotope": "73Ge", "quadrupole_coupling_size_MHz": 1.99, "highest_NQR_line_MHz": 0.331}, "I1": {"Vzz_1e21_V_per_m2": -3.87, "asymmetry": 0.21, "Vzz_axis": "at 14° to its shortest bond (to Cd)", "isotope": "127I", "quadrupole_coupling_size_MHz": 64.3, "highest_NQR_line_MHz": 19.1}, "I2": {"Vzz_1e21_V_per_m2": -4.19, "asymmetry": 0.55, "Vzz_axis": "at 46° to its shortest bond (to Cd)", "isotope": "127I", "quadrupole_coupling_size_MHz": 69.8, "highest_NQR_line_MHz": 19.9}}}, "structure": {"cell": {"a": 15.664, "b": 4.237, "c": 7.322, "beta": 118.11}, "sites": [["Cd", "2a", 0, 0, 0], ["Ge", "2d", 0, 0.5, 0.5], ["I", "4i", 0.1263, 0, 0.7932], ["I", "4i", 0.3745, 0, 0.7083]], "relaxed_in": "r²SCAN+rVV10", "starting_structure": "a calculated one, made by putting other elements into a structure from the Materials Project or the Crystallography Open Database and relaxing it with the learned potential PET-OMat"}, "ground_state": {"method": "r²SCAN+rVV10", "program": "dft", "energy_above_hull_meV_per_atom": 5, "magnetic_order": "none"}, "notes_on_the_results": {"notes": ["By Löwdin's projections, I1's p orbital along the axis of Vzz holds 1.83 electrons, and the two across it 1.71 each on average; I2's p orbital along the axis of Vzz holds 1.85 electrons, and the two across it 1.78 each on average. These counts move charge from anions to cations, so they compare only between sites with like neighbours, and to about 0.03 electron. In our tests an imbalance of under 0.2 electron followed the gradient poorly."]}, "run_times": {"this_property": ["r²SCAN+rVV10 single point with electric field gradients (6 atoms, 200 k-points): 28 s on 4 vCPUs (Intel Xeon).", "r²SCAN+rVV10 single point (6 atoms, 200 k-points): 36 s on 4 vCPUs (Intel Xeon).", "Together these used 4.3 vCPU-minutes."]}}